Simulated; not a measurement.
{"material": "amorphous Zn₇₀Sn₁₈In₁₂ oxide", "family": "amorphous oxide semiconductors", "design": {"base": "Zn", "second": "Sn", "second_percent": 18, "third": "In", "third_percent": 12, "fourth": null, "fourth_percent": 0}, "nominal_atomic_percent": {"In": 5.36, "O": 55.36, "Sn": 8.04, "Zn": 31.25}, "method": "One cell of this glass, which learned potentials quenched from the melt and DFT then relaxed. One cell's values scatter about the glass's. Springs kept the hot anions from pairing. So fast a quench leaves more disorder than a real glass has, and the composition may really crystallise or unmix. VASP then calculated the cells in r²SCAN+rVV10 at one k-point, without spin. A cell counts as relaxed if no force is over 0.15 eV/Å. A learned potential proposes how the ions follow a strain or a field, and directions in which it slides are pinned. That can leave one cell's modulus a fifth too high. The moduli are Voigt's averages, an upper bound. Neighbours are counted within 1.32 times the cation's usual distance to its three nearest anions, and their means are over the cations. The mean bond length averages each kind of bond's median. The formation energy is from the elements' crystals and molecules, whose runs had their own cutoff and k-meshes, with no correction. The electrons' responses are plain r²SCAN's. ε∞ is from our DFT code, by perturbation theory on a 3×3×3 mesh, with the cells as VASP had relaxed them. The ions' part of κ is VASP's, with Born charges from a finite field at one k-point. The spectrum is VASP's, of independent electrons on a 3×3×3 mesh, with the empty bands raised by HSE06's shift. Tauc's line is fitted where α is 30,000 to 200,000 per cm, and no gap is given where it ends well below the cells' lowest transitions. The index is at 633 nm, from our DFT code's ε∞, with that spectrum's dispersion.", "check_against_measurements": {"summary": "Against measurements on dense films and bulk glasses of oxides and oxynitrides, this method's mean error, and its root-mean-square error in a change, were: density 1% low and 5% (45 cases); Young's modulus 18% low and 21% (29 cases); index 1% high and 3% (34 cases); dielectric constant κ 3% low and 37% (76 cases); Tauc gap 13% low and 23% (31 cases, and 1 with no value). Over amorphous materials of all sorts, they were 1% high and 2% for 50 bond lengths, and 1% high and 13% for 53 coordination numbers. No formation energy or thermal conductivity was compared. Those cases had ε∞ from VASP's finite field at one k-point, so the index and κ with our DFT code's ε∞ haven't been compared with measurements.", "properties": {"density": {"bar": "met", "least_change_taken_as_resolved": "12%"}, "Young's modulus": {"bar": "missed, with an error in a change of 21% (23% among films), against a bar of 11% and 64% for predicting no change", "least_change_taken_as_resolved": "26%"}, "refractive index": {"bar": "missed, with an error in a change of 4.1% among films, against a bar of 3.5% and 19% for predicting no change", "least_change_taken_as_resolved": "7%"}, "dielectric constant κ": {"bar": "missed, with an error in a change of 37% (45% among films), against a bar of 15% and 90% for predicting no change", "least_change_taken_as_resolved": "57%"}, "mean bond length": {"bar": "missed, with an error in a change of 2.7% among films, against a bar of 2% and 22% for predicting no change", "least_change_taken_as_resolved": "4%"}, "mean coordination number": {"bar": "missed, with an error in a change of 13% (15% among films), against a bar of 10% and 69% for predicting no change", "least_change_taken_as_resolved": "17%"}}}, "atoms_in_the_cell": {"In": 6, "O": 57, "Sn": 8, "Zn": 32}, "density_g_per_cm3": 6.195, "youngs_modulus_gpa": 103.924, "mean_coordination": 4.783, "mean_bond_length_angstrom": 2.041, "formation_energy_ev_per_atom": -1.649, "static_dielectric_constant": 14.775, "refractive_index": 2.189, "bulk_modulus_gpa": 111.607, "shear_modulus_gpa": 38.639, "electronic_dielectric_constant": 4.442, "hse06_gap_between_levels_at_gamma_ev": 2.084, "failures": [], "structure_from_the_learned_potential": {"cubic_cell_side_angstrom": 10.773, "positions_angstrom": {"In": [[5.673, 7.828, 4.909], [10.197, 1.249, 0.311], [1.898, 2.828, 6.48], [6.082, 6.205, 10.114], [10.133, 2.409, 3.279], [9.011, 4.952, 1.104]], "O": [[3.803, 7.307, 6.149], [0.419, 3.295, 4.801], [10.332, 5.888, 4.656], [1.002, 8.686, 5.652], [6.658, 1.354, 3.7], [4.243, 8.889, 3.607], [10.058, 4.833, 10.052], [2.036, 6.701, 3.274], [10.587, 7.005, 0.842], [10.187, 8.171, 8.652], [6.263, 0.826, 1.004], [2.524, 5.039, 10.708], [4.891, 6.081, 1.057], [9.053, 6.201, 7.317], [2.604, 4.656, 5.374], [7.654, 1.038, 6.474], [3.001, 0.202, 10.529], [7.927, 10.058, 8.601], [2.515, 9.564, 8.213], [0.139, 4.394, 2.11], [8.962, 9.023, 6.056], [6.607, 7.343, 6.79], [7.632, 6.491, 1.246], [8.434, 3.833, 2.965], [5.594, 3.797, 2.692], [9.887, 0.575, 4.473], [5.388, 10.149, 9.518], [1.622, 6.617, 8.276], [0.369, 3.94, 7.438], [6.982, 9.456, 3.842], [4.796, 6.117, 3.849], [3.792, 2.701, 0.304], [2.817, 8.152, 0.565], [0.393, 10.259, 10.467], [0.144, 0.564, 7.575], [2.226, 0.713, 5.39], [0.998, 2.223, 9.918], [3.866, 0.689, 2.634], [6.115, 8.899, 1.425], [7.386, 7.728, 9.54], [2.84, 3.815, 2.884], [8.874, 1.483, 1.844], [5.165, 3.248, 5.755], [5.819, 1.936, 8.715], [8.675, 9.405, 0.805], [1.486, 9.486, 2.784], [8.949, 1.971, 9.437], [5.133, 9.873, 6.572], [2.891, 1.543, 7.863], [7.969, 4.146, 5.787], [0.793, 1.34, 2.034], [4.505, 7.302, 9.181], [6.409, 4.687, 8.669], [7.374, 6.851, 3.838], [3.247, 4.127, 7.925], [9.743, 8.514, 3.197], [7.326, 3.747, 0.483]], "Sn": [[7.065, 2.472, 2.043], [7.93, 8.212, 2.373], [7.034, 9.581, 10.424], [8.347, 8.143, 7.735], [5.611, 10.525, 2.717], [1.224, 4.896, 3.782], [4.313, 4.222, 4.261], [1.607, 0.451, 9.014]], "Zn": [[8.135, 10.548, 5.051], [2.567, 7.856, 4.795], [2.646, 3.396, 9.61], [2.945, 5.82, 7.073], [1.985, 9.929, 1.0], [0.671, 7.727, 2.352], [7.251, 2.994, 9.49], [0.818, 5.368, 0.503], [8.397, 5.286, 4.249], [2.778, 10.496, 3.859], [3.463, 10.758, 6.742], [6.231, 0.272, 7.698], [10.343, 3.231, 8.964], [10.538, 6.083, 8.602], [7.24, 5.424, 7.094], [2.767, 6.74, 9.884], [9.897, 4.558, 6.174], [9.034, 0.75, 7.853], [2.638, 1.948, 1.701], [10.148, 8.544, 10.524], [3.945, 4.396, 1.206], [4.974, 3.376, 7.752], [4.889, 8.203, 7.562], [1.105, 8.372, 7.591], [3.854, 7.47, 2.111], [3.764, 9.153, 9.865], [10.553, 10.347, 3.005], [6.938, 2.478, 5.401], [0.443, 10.644, 5.786], [4.797, 1.203, 10.331], [10.076, 7.796, 5.063], [6.23, 5.692, 2.48]]}}, "structure_relaxed_by_dft": {"cubic_cell_side_angstrom": 10.756, "positions_angstrom": {"In": [[5.665, 7.825, 4.916], [10.157, 1.218, 0.305], [1.901, 2.813, 6.47], [6.082, 6.203, 10.115], [10.108, 2.411, 3.267], [8.994, 4.958, 1.107]], "O": [[3.808, 7.304, 6.148], [0.405, 3.285, 4.8], [10.321, 5.879, 4.644], [1.012, 8.686, 5.637], [6.63, 1.364, 3.683], [4.234, 8.872, 3.603], [10.033, 4.823, 10.039], [2.045, 6.684, 3.268], [10.533, 6.97, 0.872], [10.177, 8.155, 8.641], [6.251, 0.825, 0.984], [2.518, 5.027, 10.691], [4.876, 6.079, 1.062], [9.041, 6.188, 7.296], [2.594, 4.644, 5.364], [7.653, 1.038, 6.455], [3.002, 0.193, 10.532], [7.924, 10.047, 8.584], [2.523, 9.546, 8.2], [0.136, 4.368, 2.105], [8.96, 9.011, 6.051], [6.601, 7.34, 6.788], [7.614, 6.49, 1.25], [8.412, 3.838, 2.962], [5.574, 3.796, 2.676], [9.875, 0.584, 4.463], [5.379, 10.118, 9.473], [1.619, 6.603, 8.25], [0.38, 3.929, 7.435], [6.977, 9.457, 3.822], [4.802, 6.096, 3.874], [3.789, 2.698, 0.294], [2.777, 8.124, 0.559], [0.394, 10.229, 10.452], [0.161, 0.572, 7.564], [2.23, 0.744, 5.392], [0.985, 2.207, 9.917], [3.862, 0.702, 2.642], [6.101, 8.89, 1.409], [7.382, 7.725, 9.538], [2.826, 3.79, 2.876], [8.843, 1.496, 1.832], [5.15, 3.229, 5.746], [5.813, 1.924, 8.695], [8.671, 9.417, 0.806], [1.501, 9.463, 2.799], [8.923, 1.957, 9.423], [5.14, 9.853, 6.525], [2.899, 1.539, 7.87], [7.954, 4.139, 5.772], [0.774, 1.315, 2.028], [4.501, 7.292, 9.182], [6.385, 4.687, 8.66], [7.366, 6.863, 3.843], [3.237, 4.12, 7.908], [9.73, 8.513, 3.191], [7.306, 3.761, 0.473]], "Sn": [[7.043, 2.483, 2.028], [7.92, 8.211, 2.367], [7.027, 9.585, 10.403], [8.34, 8.126, 7.727], [5.602, 10.515, 2.705], [1.22, 4.882, 3.775], [4.303, 4.201, 4.253], [1.613, 0.446, 9.012]], "Zn": [[8.132, 10.526, 5.039], [2.577, 7.861, 4.786], [2.624, 3.386, 9.591], [2.951, 5.81, 7.052], [1.97, 9.904, 1.008], [0.67, 7.712, 2.361], [7.235, 2.995, 9.466], [0.817, 5.36, 0.5], [8.384, 5.298, 4.243], [2.78, 10.487, 3.871], [3.469, 10.737, 6.74], [6.231, 0.267, 7.672], [10.319, 3.222, 8.957], [10.53, 6.051, 8.57], [7.224, 5.412, 7.085], [2.756, 6.72, 9.851], [9.884, 4.506, 6.158], [9.031, 0.753, 7.827], [2.628, 1.937, 1.691], [10.13, 8.509, 10.517], [3.947, 4.385, 1.201], [4.963, 3.368, 7.746], [4.883, 8.202, 7.567], [1.103, 8.365, 7.581], [3.816, 7.443, 2.109], [3.762, 9.129, 9.869], [10.549, 10.34, 2.986], [6.929, 2.471, 5.382], [0.44, 10.632, 5.773], [4.784, 1.198, 10.296], [10.069, 7.783, 5.055], [6.215, 5.698, 2.485]]}}, "run_times": ["r²SCAN response to a field in our DFT code, 4 runs (101 to 103 atoms): 27 to 35 s each on one H100."]}